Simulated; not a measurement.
{"formula": "MgFeRh2", "space_group": "P4/mmm", "property": "relaxed structure and formation energy", "method": {"name": "r²SCAN", "program": "dft", "known_error": "On magnetic metals in our tests, it missed measured formation enthalpies by 0.08 eV per atom and volumes by 2% on average. Its competing phases and elements may have used any of our builds. Put on one zero, their energies agreed within 0.13 meV per atom in nine of ten, but about one magnetic run in fifty ended in another state."}, "notes": ["A learned potential took the relaxation's first steps, and DFT finished it. No distortion of lower symmetry was looked for, except any that an order of spins or orbitals brings, so the crystal may be unstable against one.", "The hull is built from a list of measured and predicted phases of these elements, in the same method. Most of those were relaxed by a learned potential and then loosely by DFT, which in a few left the potential's cell as it was.", "In our tests the cohesive energies of 22 transition metals missed by 0.4 eV per atom on average, and a compound carries its elements' errors in proportion.", "The states at the Fermi level are averaged over about 0.1 eV.", "The formation energy is relative to hcp Mg, ferromagnetic bcc Fe and fcc Rh.", "r²SCAN puts the magnetic metals Cr, Fe and Co too low in energy beside many of their compounds, so one that has been made can seem unstable, most of all where that element is among its competing phases. In our tests, the formation energies of CoSb, Co₂P, Zr₂Co, HfCo₂, FeGe, FeSi and Cr₃Si lay about 0.1 to 0.2 eV per atom above measured ones, but those of Pt's alloys with Cr or Fe (CrPt₃, FePt, FePt₃ and Fe₃Pt) lay about as far below.", "r²SCAN can give a metal moments that are too large, or that the real one lacks, and can choose the wrong order."], "structure": {"cell": {"a": 4.288, "c": 3.02}, "sites": [["Mg", "1a", 0, 0, 0], ["Fe", "1c", 0.5, 0.5, 0], ["Rh", "2e", 0, 0.5, 0.5]], "relaxed_in": "r²SCAN", "before_relaxation": {"source": "a calculated one from the Open Quantum Materials Database", "space_group": "P4/mmm", "cell": {"a": 4.309, "c": 3.046}, "sites": [["Mg", "1a", 0, 0, 0], ["Fe", "1c", 0.5, 0.5, 0], ["Rh", "2e", 0, 0.5, 0.5]]}}, "values": {"formation_energy_eV_per_atom": -0.377, "energy_above_hull_meV_per_atom": 33, "cohesive_energy_eV_per_atom": 4.69, "band_gap_eV": 0.0, "states_at_fermi_level_per_eV_per_atom": 0.33, "unenhanced_sommerfeld_coefficient_mJ_per_K2_per_mol_of_atoms": 0.78, "density_g_per_cm3": 8.55, "volume_Å3_per_atom": 13.88, "magnetic_order": "ferromagnetic", "kind_of_order_is_decided_in_this_method": true, "net_moment_μB_per_formula_unit": 4.41, "dimensions_of_bonding": 3, "is_polar": false, "nearest_neighbours_Å": {"Fe–Rh": 2.62, "Mg–Rh": 2.62}, "neighbours": {"Mg": "8 Rh at 2.62 Å, 2 Mg at 3.02 Å and 4 Fe at 3.03 Å", "Fe": "8 Rh at 2.62 Å, 2 Fe at 3.02 Å and 4 Mg at 3.03 Å", "Rh": "4 Mg at 2.62 Å, 4 Fe at 2.62 Å and 6 Rh (2 at 3.02 and 4 at 3.03 Å)"}, "lowest_mixture_of_other_formulas": [{"formula": "MgFe2Rh3", "space_group": "P4/mmm", "share_of_atoms": 0.5, "formation_energy_eV_per_atom": -0.373, "structure_is_from": "Alexandria"}, {"formula": "Mg2FeRh3", "space_group": "P4/mmm", "share_of_atoms": 0.5, "formation_energy_eV_per_atom": -0.427, "structure_is_from": "Alexandria"}], "energy_above_that_mixture_meV_per_atom": 23}, "notes_on_the_results": {"notes": ["The crystal lies 33 meV per atom above another structure of this formula, one from OQMD in space group P4/mmm too but with its atoms arranged differently. That structure has a formation energy of −0.410 eV per atom and 14.1 Å³ per atom, and is listed with 4 atoms in its primitive cell. On its own mesh of k-points, that structure's gap is zero in r²SCAN."]}, "run_times": {"relaxation_and_ground_state": ["The learned potential PET-OMat, first guess at the structure, which DFT may not use (4 atoms): 10 s on 4 vCPUs (Intel Xeon).", "r²SCAN single point, 15 runs: from 3 s (4 atoms, 784 k-points, light settings) to 34 s (16 atoms, 196 k-points, spin-polarised, light settings) on 4 vCPUs (AMD EPYC), summing to 2.7 min.", "r²SCAN single point (16 atoms, 256 k-points, spin-polarised, light settings): 13 s on 16 vCPUs (AMD EPYC).", "r²SCAN relaxation (4 atoms, 648 k-points, spin-polarised, 5 steps): 9 s on 4 vCPUs (AMD EPYC).", "r²SCAN relaxation, 3 runs (spin-polarised, 5 steps): from 7 s (8 atoms, 350 k-points) to 14 s (4 atoms, 3,630 k-points) on 16 vCPUs (AMD EPYC), summing to 31 s.", "r²SCAN single point with band energies (4 atoms, 3,630 k-points, bands at 354 k-points, spin-polarised): 11 s on 16 vCPUs (AMD EPYC).", "Together these used 27 vCPU-minutes."]}}